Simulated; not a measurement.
{"formula": "Na3SeF", "space_group": "Pm-3m", "property": "Bader charges", "method": {"name": "r²SCAN, with Bader's analysis of the density", "program": "our DFT code", "known_error": "In our tests on over 100 crystals, our DFT code's and VASP's mean charges of an element differed by 0.01 e in the median, and by about 0.3 e at most, in perchlorates, where our DFT code's match a calculation with all the electrons."}, "notes": ["A Bader charge is not an oxidation state: in a salt it's usually smaller, and in an alloy it also counts how the atoms share the space.", "Our own script averages the atoms' charges, and gives any maximum of the density on a bond between two like atoms of a non-metal or metalloid to those atoms.", "The remaining notes are on the crystal's structure and ground state.", "The gap in r²SCAN is typically 20 to 30% too narrow, by our tests."], "structure": {"cell": {"a": 4.478}, "sites": [["Na", "3c", 0, 0.5, 0.5], ["Se", "1a", 0, 0, 0], ["F", "1b", 0.5, 0.5, 0.5]], "relaxed_in": "r²SCAN", "starting_structure": "a calculated one from the Alexandria database"}, "values": {"mean_charges_e": {"Na": 0.85, "Se": -1.64, "F": -0.92}, "mean_basin_volumes_Å3": {"Na": 9.1, "Se": 46.9, "F": 15.8}}, "ground_state": {"method": "r²SCAN", "program": "our DFT code", "energy_above_hull_meV_per_atom": 17, "magnetic_order": "none"}, "run_times": {"this_property": ["Our DFT code, r²SCAN single point with Bader charges (5 atoms, 500 k-points): 6 s on 4 vCPUs (Intel Xeon)."]}}